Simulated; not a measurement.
{"formula": "Ti5PdZn2", "space_group": "I4/mmm", "property": "optical response and colour of a metal", "method": {"name": "r²SCAN", "program": "dft", "known_error": "In our tests on 21 metals, its reflectance near 633 nm missed the measured one by 4 percentage points in the median, but by 19 to 28 in copper, TiN and AuAl₂, and in an earlier test by 38 in VN."}, "notes": ["The spectrum is that of independent particles, without local fields or spin–orbit coupling. The free electrons' damping isn't calculated, but taken as 0.1 eV. The transitions between bands are smeared by 0.1 eV, and their lifetimes, which would smooth peaks and dips, are left out.", "A reflectance is a flat surface's at normal incidence, and the colour is that of its mirror reflection in daylight. They and ε are means over polarisations. The film is free-standing and has that mean ε, and the sunlight is AM1.5G. The sphere is far smaller than the wavelength, and a value for a range is a mean over photon energy. The dip is the lowest clear local minimum from 390 to 750 nm, and its place is only rough.", "These are the figures of the magnetic order that is given, and can change much with that order. The plasma energy and colour can be far off if the moments are false.", "The lowest plasmon is taken as the first energy at which ε₁ rises through zero with an ε₂ under 2, or under 5 if that zero is sharp. The strongest peak of energy loss can lie far higher. Over 8 eV ε₁ often grazes zero, so the plasmon can be many eV wide, and another zero could have counted. Its energy hasn't been tested against measurement.", "The remaining notes are on the crystal's structure and ground state.", "r²SCAN can give a metal moments that are too large, or that the real one lacks, and can choose the wrong order."], "structure": {"cell": {"a": 3.89, "c": 16.813}, "sites": [["Ti", "2a", 0, 0, 0], ["Ti", "8g", 0, 0.5, 0.131], ["Pd", "2b", 0, 0, 0.5], ["Zn", "4e", 0, 0, 0.2512]], "relaxed_in": "r²SCAN", "starting_structure": "a calculated one from the Alexandria database"}, "values": {"unscreened_plasma_energy_of_free_electrons_eV": 3.12, "least_unscreened_plasma_energy_over_polarisations_eV": 0.91, "polarisation_of_plasmon_and_onset": "across c", "lowest_plasmon_eV": 14.19, "interband_onset_eV": null, "reflectance_percent": {"450 nm": 50, "550 nm": 48, "633 nm": 54, "650 nm": 56}, "permittivity_at_633_nm": {"ε1": -3.1, "ε2": 16}, "dip_in_reflectance": {"wavelength_nm": 520, "reflectance_percent": 47}, "interband_ε2": {"0.5 eV": 87, "0.75 eV": 56, "1 eV": 48, "1.25 eV": 37, "1.5 eV": 25, "2 eV": 16, "3 eV": 18, "5 eV": 6.6}, "plasmonic_quality_−ε1/ε2_at_633_nm": 0.19, "colour_CIELAB": {"L*": 76, "a*": 5, "b*": -1, "C*": 5}, "sunlight_absorbed_by_an_opaque_piece_percent": 40, "daylight_through_a_10_nm_film_percent": 28, "width_of_hyperbolic_range_eV": 0.0, "absorption_of_a_small_sphere_in_water_um2_per_um3": {"400 to 700 nm": 15, "700 to 1350 nm": 4.8}, "mean_interband_ε2_from_800_to_2500_nm": 48}, "ground_state": {"method": "r²SCAN", "program": "dft", "energy_above_hull_meV_per_atom": 78, "magnetic_order": "antiferromagnetic"}, "notes_on_the_results": {"notes": ["The free electrons' plasma energy is 3.12 eV (3.8 across c and 0.9 along c). The plasmon is given for light polarised across c, where the crystal conducts best. That polarisation's ε₁ first rises through zero at 2.26 eV, but with an ε₂ of 15 that is too damped to count as a plasmon. The lowest zero that is sharp, or has little loss, is the plasmon at 14.19 eV.", "Up to 8 eV, the mean ε₂ of the transitions between bands has a local peak of 8.5 at 6.2 eV. For light polarised across c, the ε₂ of the transitions between bands is already over 1 at 0.3 eV, the lowest energy that is looked at, so no onset is given. A clear window, in which it stays under 1 just above the plasmon, is looked for only where the plasmon lies under 5 eV.", "The absorption of a small sphere of it in water has no strong, clear peak between 0.5 and 5 eV, but rises to 72 μm² per μm³ by 5 eV. The sphere's plasmon needs ε₁ near −3.5 and a small ε₂.", "From 0.3 eV, the lowest energy that is looked at, to 1.08 eV, ε₁ is negative for one polarisation and positive for another, and that is the widest of several such stretches. But to count as hyperbolic it has to be larger in size than ε₂ in both, and no such range is 0.05 eV wide. Within that stretch it comes nearest at 0.30 eV, where ε is −76 + 156i across c and 93 + 73i along c."]}, "run_times": {"this_property": ["r²SCAN single point with independent-particle optics (8 atoms, 1,152 k-points, 122 bands, k·p interpolation between the k-points, spin-polarised): 1.9 min on 16 vCPUs (Intel Xeon)."]}}